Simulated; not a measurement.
{"formula": "BaCu4SeS2", "space_group": "P4/mmm", "property": "electric field gradients and quadrupole couplings", "method": {"name": "r²SCAN", "program": "dft", "known_error": "In our tests on 74 crystals, 83 quadrupole couplings of various elements lay typically 10% from the measured ones, and within 25% four times in five, though small ones can be far off."}, "notes": ["The gradients are for atoms at rest. Vzz is the tensor's principal value of largest size. A coupling is the size of eQVzz/h, for the isotope's tabulated quadrupole moment Q (Stone, IAEA, INDC(NDS)-0833, 2021).", "The remaining notes are on the crystal's structure and ground state.", "r²SCAN puts Cu's and Ag's filled d levels too high, so such a compound's gap is typically 0.6 to 1.1 eV too narrow, and can close."], "caution": "Some of these results are doubtful; see the notes after them.", "values": {"sites": {"Ba": {"Vzz_1e21_V_per_m2": -4.43, "asymmetry": 0.0, "isotope": "137Ba", "quadrupole_coupling_size_MHz": 25.3, "highest_NQR_line_MHz": 12.6}, "Cu": {"Vzz_1e21_V_per_m2": 1.86, "asymmetry": 0.97, "isotope": "63Cu", "quadrupole_coupling_size_MHz": 9.87, "highest_NQR_line_MHz": 5.66}, "Se": {"Vzz_1e21_V_per_m2": 11.3, "asymmetry": 0.0}, "S": {"Vzz_1e21_V_per_m2": -1.44, "asymmetry": 0.0, "isotope": "33S", "quadrupole_coupling_size_MHz": 2.41, "highest_NQR_line_MHz": 1.21}}}, "structure": {"cell": {"a": 3.911, "c": 9.409}, "sites": [["Ba", "1a", 0, 0, 0], ["Cu", "4i", 0, 0.5, 0.3267], ["Se", "1b", 0, 0, 0.5], ["S", "2h", 0.5, 0.5, 0.1897]], "relaxed_in": "r²SCAN", "starting_structure": "a calculated one from the Alexandria database"}, "ground_state": {"method": "r²SCAN", "program": "dft", "energy_above_hull_meV_per_atom": 61, "magnetic_order": "none"}, "notes_on_the_results": {"notes": ["By Löwdin's projections, Cu's d orbitals hold 9.83 electrons, and dxy + dx²−y² − (dxz + dyz)/2 − dz² is −0.01, with z along the axis of Vzz. These counts move charge from anions to cations, so they compare only between sites with like neighbours, and to about 0.03 electron. A positive imbalance makes Vzz more positive, but uneven p orbitals, which aren't counted, often outweigh it.", "Where the asymmetry is near 1, Vzz's sign and axis say little."]}, "run_times": {"this_property": ["r²SCAN single point with electric field gradients (8 atoms, 256 k-points): 12 s on 4 vCPUs (AMD EPYC).", "r²SCAN single point (8 atoms, 256 k-points): 15 s on 4 vCPUs (AMD EPYC).", "Together these used 1.8 vCPU-minutes."]}}